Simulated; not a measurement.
{"formula": "CaAg2SnSe4", "space_group": "I222", "property": "electric field gradients and quadrupole couplings", "method": {"name": "r²SCAN+rVV10", "program": "dft", "known_error": "In our tests on 74 crystals, 83 quadrupole couplings of various elements lay typically 10% from the measured ones, and within 25% four times in five, though small ones can be far off."}, "notes": ["The gradients are for atoms at rest. Vzz is the tensor's principal value of largest size. A coupling is the size of eQVzz/h, for the isotope's tabulated quadrupole moment Q (Stone, IAEA, INDC(NDS)-0833, 2021).", "Spin–orbit coupling is left out, which can move the gradients at and beside Sn. In our tests it moved some heavy elements' by next to nothing, and Bi's in Bi₂Se₃ by over half.", "The remaining notes are on the crystal's structure and ground state.", "r²SCAN+rVV10 puts Cu's and Ag's filled d levels too high, so such a compound's gap is typically 0.6 to 1.1 eV too narrow, and can close."], "structure": {"cell": {"a": 7.154, "b": 7.429, "c": 7.817}, "sites": [["Ag", "4g", 0, 0.3013, 0], ["Ca", "2b", 0.5, 0, 0], ["Sn", "2c", 0, 0, 0.5], ["Se", "8k", 0.2029, 0.2037, 0.683]], "relaxed_in": "r²SCAN+rVV10", "starting_structure": "a calculated one from the Open Quantum Materials Database"}, "values": {"sites": {"Ag": {"Vzz_1e21_V_per_m2": -14.3, "asymmetry": 0.76}, "Ca": {"Vzz_1e21_V_per_m2": -2.22, "asymmetry": 0.05, "Vzz_axis": "along b", "isotope": "43Ca", "quadrupole_coupling_size_MHz": 2.19, "highest_NQR_line_MHz": 0.47}, "Sn": {"Vzz_1e21_V_per_m2": -1.09, "asymmetry": 0.06}, "Se": {"Vzz_1e21_V_per_m2": 26.3, "asymmetry": 0.58}}}, "ground_state": {"method": "r²SCAN+rVV10", "program": "dft", "energy_above_hull_meV_per_atom": 69, "magnetic_order": "none"}, "run_times": {"this_property": ["r²SCAN+rVV10 single point with electric field gradients (8 atoms, 192 k-points): 24 s on 4 vCPUs (AMD EPYC)."]}}